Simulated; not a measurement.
{"formula": "NiGe", "space_group": "Pnma", "property": "Seebeck coefficient against doping and temperature", "of": {"carriers": "electrons"}, "method": {"name": "Boltzmann equation at a constant relaxation time, on HSE06's bands with spin–orbit coupling, as our own script fitted them to its levels and r²SCAN's", "program": "The DFT code and BoltzTraP2 26.3.1", "known_error": "In our tests on five undoped semimetals at 300 K, it had the wrong sign in two, and missed the measured coefficients by 8 to 79 μV/K, while it gave another, Fe₂VAl, a false gap of about 1 eV. In later tests with the DFT code on ScAs and WSi₂, whose bands overlap by over 1 eV, it had the right signs, and missed their small coefficients by up to 7 μV/K. Our only test on a doped crystal whose bands overlap by over 0.1 eV in r²SCAN was Cu₃SbSe₄, which is really a semiconductor, and there it missed measured coefficients by up to 370 μV/K."}, "notes": ["Each mass is that of one parabolic band with as many electrons and the same conductivity or Seebeck coefficient. Those are of the electrons alone, and count the undoped crystal's own among them.", "The values without an axis are for grains of all orientations side by side.", "While one sign of carrier conducts, the coefficient depends on how the relaxation time changes with energy, and not on its length. The second set of values has scattering in proportion to the density of states, which in doped crystals missed measurements by more, nearly always falling short, and sometimes had the wrong sign. Among undoped semimetals it had the measured sign in CoSi, NbP, NbAs, TaAs and ScAs, but on r²SCAN's bands not in Fe₂VAl.", "Doping only moves the Fermi level in the static crystal's bands, which is crude at 10²¹ per cm³. Phonon drag and polarons are left out, and whether the crystal can be so doped or so heated isn't calculated."], "caution": "Some of these results are doubtful; see the notes after them.", "values": {"seebeck_coefficient_microvolt_per_K": null}, "structure": {"cell": {"a": 5.317, "b": 3.443, "c": 5.807}, "sites": [["Ni", "4c", 0.0049, 0.25, 0.1924], ["Ge", "4c", 0.1906, 0.25, 0.5857]], "relaxed_in": "r²SCAN", "starting_structure": "a measured one from the Crystallography Open Database"}, "ground_state": {"method": "r²SCAN", "program": "dft", "energy_above_hull_meV_per_atom": 0, "magnetic_order": "none"}, "notes_on_the_results": {"notes": ["The interpolation misses further points by about 43 meV, which is more than our check allows. So the figures are only a guide, and aren't counted as this crystal's values.", "The bands are r²SCAN's, corrected by a fit to HSE06's own levels at 70 k-points. Near the edges the fit misses a point that is left out of it by about 22 meV, on average.", "The bands have an overlap of 2.59 eV, against an overlap of 1.96 eV in r²SCAN with spin–orbit coupling. A narrow gap or an overlap can change much with the method, and these results with it. HSE06 was made self-consistent on a thin k-mesh, which can widen a narrow gap by about 0.05 eV.", "Within 0.3 eV of their bottom, the conduction bands have minima at a point near k = (0, 0.4, 0.17) (4 valleys). Here k is in the reciprocal axes of the conventional cell. Valleys with a barrier of under 15 meV between them count as one.", "BoltzTraP2 interpolated the bands from 742 k-points that symmetry leaves distinct, and misses further points in and around the overlap by about 43 meV.", "If the real crystal has a gap, even HSE06 may leave it too narrow or closed, since the structure was relaxed without one, which can move the bonds that set it.", "The undoped crystal's own electrons and holes change the coefficient by 10 μV/K or more up to 10²¹ per cm³ at 300 K, up to 10²¹ at 600 K and up to 10²¹ at 900 K, and the second set's often at heavier doping and lower temperature too. Those values hang on the overlap, and on giving electrons and holes the same relaxation time.", "The undoped values hang on the overlap, and the coefficient above all on the assumption that electrons and holes have the same relaxation time.", "The highest power factor is sought among the dopings of 10¹⁷ to 10²¹ per cm³ that give the coefficient the carriers' own sign, and leave the Fermi level within 0.5 eV of the overlap. At 600 and 900 K it is still rising at one of those limits. At 300, 600 and 900 K its coefficient is under 100 μV/K in size, so the carriers' own conduction of heat would leave a poor thermoelectric."]}, "run_times": {"this_property": ["r²SCAN+SOC single point with band energies, 13 runs (8 atoms, 480 k-points): from 16 s (bands at 94 k-points) to 27 s (bands at 86 k-points) on 16 vCPUs (AMD EPYC), summing to 4.5 min.", "Gaussian-process model of a hybrid's correction to the bands, 5 runs: 1 s each on 4 vCPUs (Intel Xeon), summing to 5 s.", "HSE06+SOC single point with band energies, 4 runs (8 atoms, 54 k-points, light settings): from 6.1 min (bands at 12 k-points) to 8.7 min (bands at 18 k-points) on 16 vCPUs (AMD EPYC), summing to 28 min.", "BoltzTraP2, band interpolation and Boltzmann transport (8 atoms, 20 bands, 742 irreducible k-points): 47 s on 4 vCPUs (Intel Xeon).", "BoltzTraP2, band interpolation and search for valleys (8 atoms, 20 bands, 742 irreducible k-points): 32 s on 4 vCPUs (Intel Xeon).", "Together these used 8.8 vCPU-hours."]}}